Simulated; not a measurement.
{"formula": "Sr2PdAu3Ge4", "space_group": "P-4m2", "property": "plasma frequency and Fermi velocity", "method": {"name": "r²SCAN", "program": "The DFT code and BoltzTraP2 26.3.1", "known_error": "In our tests on 28 metals, its plasma frequencies missed the measured ones by 13% in the median and were mostly too high, most of all in the magnets Fe and FeSn, at 1.7 and 2.6 times the measured."}, "notes": ["BoltzTraP2 interpolated the bands from 1560 irreducible k-points. The sums over the Fermi surface are at 300 K, without spin–orbit coupling. The plasma frequency is Drude's, unscreened. All electrons are taken to have one mean free path λ, which isn't calculated. Correlations that make electrons heavier are left out."], "values": {"plasma_frequency_eV": 4.95, "rms_fermi_velocity_1e5_m_per_s": 6.71, "resistivity_times_mean_free_path_1e-16_ohm_m2": 14.3, "lowest_plasma_frequency_eV": 3.55, "highest_plasma_frequency_eV": 5.53, "resistivity_times_mean_free_path_along_best_axis_1e-16_ohm_m2": 11.4, "resistivity_times_mean_free_path_along_worst_axis_1e-16_ohm_m2": 29.0}, "structure": {"cell": {"a": 4.494, "c": 10.454}, "sites": [["Sr", "2g", 0, 0.5, 0.247], ["Pd", "1a", 0, 0, 0], ["Au", "1b", 0.5, 0.5, 0], ["Au", "2g", 0, 0.5, 0.6334], ["Ge", "1c", 0.5, 0.5, 0.5], ["Ge", "1d", 0, 0, 0.5], ["Ge", "2g", 0, 0.5, 0.8786]], "relaxed_in": "r²SCAN", "starting_structure": "a calculated one from the Alexandria database"}, "ground_state": {"method": "r²SCAN", "program": "dft", "energy_above_hull_meV_per_atom": 12, "magnetic_order": "none"}, "notes_on_the_results": {"notes": ["The plasma frequency is 5.53 eV in the ab plane and 3.55 along c, with a root mean square of 4.95. On their own k-mesh, these sums have 0.44 states per eV and atom at the Fermi level.", "The resistivity times λ is 11.4 × 10⁻¹⁶ Ω m² in the ab plane and 29.0 along c, with a harmonic mean of 14.3."]}, "run_times": {"this_property": ["r²SCAN single point with band energies (10 atoms, 216 k-points, bands at 50 k-points): 30 s on 4 vCPUs (AMD EPYC).", "r²SCAN single point with band energies, 9 runs (10 atoms, 216 k-points): from 15 s (bands at 105 k-points) to 40 s (bands at 780 k-points) on 16 vCPUs (AMD EPYC), summing to 5.0 min.", "BoltzTraP2, band interpolation and Boltzmann transport, 5 runs (10 atoms): from 9 s (5 bands, 105 irreducible k-points) to 20 s (6 bands, 1,560 irreducible k-points) on 4 vCPUs (Intel Xeon), summing to 67 s.", "Together these used 87 vCPU-minutes."]}}